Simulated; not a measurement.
{"formula": "C16H13ClO3", "space_group": "P-1", "property": "effective masses", "method": {"name": "r²SCAN+rVV10 without spin–orbit coupling or phonons, as the bare bands' conductivity masses, averaged over each edge's carriers at 300 K", "program": "The DFT code and BoltzTraP2 26.3.1"}, "notes": ["A carrier's mass is the harmonic mean over directions.", "The distance to the next band is the least at one k-point, among the states within 0.1 eV of the edge.", "A density-of-states mass gives the effective density of states at 300 K, and can lie under the conductivity mass where a band isn't parabolic.", "Values are capped at 50 mₑ. A heavier mass is only rough, and the interpolation's noise can make it far too light.", "Coordinates of k are in the reciprocal axes of the conventional cell.", "The remaining notes are on the crystal's structure and ground state.", "In a crystal of molecules, the gap in r²SCAN+rVV10 was typically 35 to 45% narrower than by G₀W₀ in our tests."], "structure": {"cell": {"a": 4.834, "b": 11.798, "c": 11.91, "alpha": 108.39, "beta": 95.71, "gamma": 91.3}, "sites": [["C", "2i", 0.0054, 0.4226, 0.3207], ["C", "2i", 0.0033, 0.7026, 0.7092], ["C", "2i", 0.0408, 0.9082, 0.1023], ["C", "2i", 0.0469, 0.9164, 0.3387], ["C", "2i", 0.1385, 0.1626, 0.7493], ["C", "2i", 0.1443, 0.1669, 0.8678], ["C", "2i", 0.1903, 0.5246, 0.7365], ["C", "2i", 0.2006, 0.7737, 0.7958], ["C", "2i", 0.2055, 0.3723, 0.0159], ["C", "2i", 0.2236, 0.9929, 0.307], ["C", "2i", 0.2247, 0.9891, 0.1894], ["C", "2i", 0.2396, 0.6084, 0.4336], ["C", "2i", 0.34, 0.2555, 0.9612], ["C", "2i", 0.3901, 0.5964, 0.8261], ["C", "2i", 0.392, 0.7214, 0.8572], ["C", "2i", 0.3981, 0.4586, 0.1143], ["H", "2i", 0.0393, 0.9044, 0.0102], ["H", "2i", 0.019, 0.3543, 0.0544], ["H", "2i", 0.0502, 0.9199, 0.4307], ["H", "2i", 0.0506, 0.6496, 0.4671], ["H", "2i", 0.1522, 0.2573, 0.336], ["H", "2i", 0.1367, 0.4129, 0.9482], ["H", "2i", 0.1941, 0.4286, 0.7164], ["H", "2i", 0.2019, 0.8702, 0.8196], ["H", "2i", 0.2836, 0.2206, 0.7255], ["H", "2i", 0.2829, 0.6323, 0.3552], ["H", "2i", 0.3626, 0.0494, 0.1658], ["H", "2i", 0.4133, 0.6378, 0.5034], ["H", "2i", 0.5261, 0.2735, 0.9226], ["O", "2i", 0.2122, 0.4819, 0.4058], ["O", "2i", 0.3728, 0.5669, 0.1445], ["O", "2i", 0.4296, 0.204, 0.0532], ["Cl", "2i", 0.4423, 0.0991, 0.4173]], "relaxed_in": "r²SCAN+rVV10", "starting_structure": "a measured one from the Crystallography Open Database"}, "values": {"electron_mass_mₑ": 11, "electron_masses_by_direction_mₑ": {"at 3° from a": 5.2, "at 10° from c": 17, "at 10° from the normal to the ac plane": 45}, "electron_density_of_states_mass_mₑ": 6.0, "effective_density_of_conduction_states_at_300_K_per_cm3": 3.7e+20, "conduction_bottom_at": "Γ", "distance_to_the_next_conduction_band_eV": 0.03, "hole_mass_mₑ": 8.0, "hole_masses_by_direction_mₑ": {"along a": 2.9, "at 5° from c": 48, "normal to the ac plane": "over 50"}, "hole_density_of_states_mass_mₑ": 8.7, "effective_density_of_valence_states_at_300_K_per_cm3": 6.5e+20, "valence_top_at": "zone-boundary point k = (0.5, 0, −0.5)", "distance_to_the_next_valence_band_eV": 0.01}, "ground_state": {"method": "r²SCAN+rVV10", "program": "dft", "energy_above_hull_meV_per_atom": 232, "magnetic_order": "none"}, "notes_on_the_results": {"notes": ["Holes, whose edge lies at the zone-boundary point k = (0.5, 0, −0.5): 2.85 mₑ along a, 47.6 at 5° from c and 1500 normal to the ac plane, with a harmonic mean of 8.04. Their density-of-states mass, with all bands and valleys, is 8.73 mₑ. At the edge's own wavevector, the next band lies 0.04 eV lower. Among the states within 0.1 eV of the edge, that vertical distance falls to about 0.01 eV.", "The remaining notes are on the crystal's structure and ground state.", "Its volume ends 8% smaller than in the measured structure from which it began. The calculation leaves out thermal and zero-point expansion."], "on_the_method": {"known_error": "We have no test on crystals of molecules or on bands as narrow as its electrons' and holes', whose masses depend strongly on the functional, and whose real carriers often hop as small polarons."}}, "run_times": {"this_property": ["r²SCAN+rVV10 single point with band energies, 4 runs (66 atoms, 16 k-points): from 14 s (bands at 43 k-points) to 2.5 min (bands at 320 k-points) on 16 vCPUs, summing to 4.2 min.", "BoltzTraP2, band interpolation and Boltzmann transport (66 atoms, 4 bands, 285 irreducible k-points): 6 s on 4 vCPUs (AMD EPYC).", "Together these used 68 vCPU-minutes."]}}